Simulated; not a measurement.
{"subject": "A step of wet etching: the Si–N bond of SiCl(OH)₂–NHSiH₃, attacked in water by HF with HCl, with 3 further water molecules", "context": "The cluster is a free molecule that stands for one site of nitride with leftover Cl, with no lattice to hold it. The etchant is met in HF–HCl cleans. Clusters and etchants are crossed systematically, so this needn't be a workable etch, and one step's rate isn't a film's etch rate.", "cluster_smiles": "O[Si:1](O)(Cl)[NH:2][SiH3]", "etchant_smiles": "[FH:3].Cl", "numbered_atoms": "1 is the centre, 2 leaves it, and 3 or an atom like it attacks. Protons on N, O, S and halogens are free to move, so the names are of the starting forms.", "total_charge": 0, "method": {"search": "A learned potential (OrbMol-v2), with a correction for the solvent that we fitted to DFT, searched at random for the complexes, intermediates and saddles, with protons passing directly or by way of the other molecules. It kept only paths on which the named etchant breaks the named bond, though a water may bind the centre too, and which leave the cluster's other bonds whole. So an attack by another of the molecules, on another bond or on a capping group may be faster. Most of that search ran on a quicker network that we taught to copy the potential, which then refined the lowest. All structures are closed shells, so no path by way of radicals, or of the solid's own electrons and holes, was searched.", "structures_and_vibrations": "B3LYP-D4 in PySCF, in a C-PCM continuum of water with SMD's radii (but at least 2 Å for metals), then converged the lowest candidates, followed each saddle downhill to both its ends by relaxations in short steps, and gave the vibrations, by differences of its forces. Its basis is def2-SVP on H to F, and def2-TZVP on heavier atoms without the main groups' f functions, with diffuse functions on N, chalcogens and halogens. Every structure, vibration and energy here is from DFT or beyond. ", "energies": "Final energies are single points by PySCF, in the def2-TZVPD basis with density fitting, in SMD's continuum of water at 25 °C, with SMD18's radii for Br and I and at least 2 Å for each metal. Elements past Kr have def2's scalar-relativistic core potentials, and there is no other relativity, no spin–orbit coupling and no counterpoise correction. The second continuum is C-PCM, with 1.2 times the van der Waals radii (1.32 Å for H, and at least 2.4 Å for metals) and no surface tensions. The values in a vacuum are on the same structures. There most ions with two or more negative charges don't bind their last electrons, which only the basis holds in. CCSD(T) is a composite estimate of its basis limit in a vacuum, with ωB97M-V's solvation energy added: Hartree–Fock in quadruple zeta, MP2's correlation extrapolated from triple and quadruple zeta (both by PySCF), and Psi4's DLPNO-CCSD(T) less its local MP2 in triple zeta, with its normal cut-offs, but for a tight one on pairs and looser ones on triples. The bases are jun-cc-pV(n+d)Z for H, B to F and Al to Cl, cc-pwCVnZ for the d block, and aug-cc-pwCVnZ less its highest diffuse shell for the heavier p block, with core potentials from Cu on. The d block's outer cores and the heavier p block's d shells are correlated, and other cores are frozen. On 14 small reactions of ours, the local approximation was 0.014 eV (0.6% of their mean size) from canonical CCSD(T) on average, and at most 0.04 eV (3%), and bound every complex a little too weakly.", "charges_and_bond_orders": "Charges, Wiberg's bond orders (both in intrinsic atomic orbitals) and frontier levels are ωB97M-V's in SMD. Atoms are numbered by their lines in that point's own structure, and angles are in degrees.", "free_energies": "A free energy adds to each method's energy the zero-point and thermal terms of a rigid rotor and harmonic oscillator, with Grimme's free-rotor entropy for soft modes, at 1 mol/L. Each state is the lowest arrangement that was found for it, with no symmetry number or entropy of conformers, so values are for one bond. Changes of conformer and of hydrogen bonds, the moves of protons away from an intermediate's centre or within the reactants' and products' complexes, and a metal's uptake of water are all taken to be fast.", "barriers_and_rates": "The barrier is the largest rise in free energy along the path, from the separate reactants, their complex, or any intermediate that is reached before that rise's top. B3LYP-D4, with estimated thermal terms, judges which minima off the path are so reached. But where such a minimum seemed deep enough to raise the barrier, and its way in lay within about 30 kJ/mol of that top, ωB97M-V at 25 °C settles it for all methods. Every method's barrier is along the path that is lowest by ωB97M-V, which needn't be its own lowest. Rates are Eyring's, with no tunnelling or recrossing. The continuum is that of pure water at 25 °C at every temperature, which is a rough stand-in for a hot or concentrated bath, and its own entropy is counted in the energy. Bringing molecules together costs a gas's entropy here, so a barrier from the separate reactants probably grows too fast with temperature, by roughly 15 kJ/mol in 100 K, and these rates give no reliable activation energy."}, "known_errors": "These calculations missed their check against measurements, in every method. On 31 measured rates of molecules in water, ωB97M-V's barriers are 13 kJ/mol (17%) off on average, which is over a hundredfold in rate. It orders 49 of 53 clearly different pairs of molecules' rates rightly, but its differences are about as far off as the measured ones are large. Against 19 etch rates of Si, Ge and their compounds, each taken as one site's barrier, it's 27 kJ/mol (30%) off, and orders only 16 of 21 clear pairs rightly, so it doesn't predict selectivities. Its 22 activation energies are 30 kJ/mol (51%) too low on average. No molecule tested an oxidation, fluoride's attack on Si, or any bond of Si or Ge but Si–O, and nothing tested HfO₂, ZrO₂, a low-k film or any III–V compound but AlN. For Si–N bonds, ωB97M-V's barriers are 38 kJ/mol (40%) too low on average against six etch rates of silicon nitride, and they wrongly make it faster than silica in dilute HF. In our own tests, three new searches in place of the one, with an earlier and less thorough way of following them up, moved 102 barriers by 4 kJ/mol (6%) on average, 13 of them by over 10, and by at most 26. Converging and vibrating the structures again in a triple-zeta basis on every atom moved 21 smaller cases' barriers by 1.2 kJ/mol (1.4%) on average, and by at most 4. The forces leave out the grid's response. Adding it, on a finer grid, moved 34 structures' free energies by 0.3 kJ/mol on average (0.4% of a typical barrier), and by at most 3.", "separate_reactants": {"about": "The zero of every level is the cluster alone at 1 mol/L, and the etchant together with its waters at 1 mol/L, each in the continuum. That leaves out the coming together of Cl⁻, H₃O⁺ and HF from a dilute bath, whose free energy is +45 kJ/mol by ωB97M-V at 1 mol/L, from three waters round each.", "cluster": {"centre": "Si2", "centre's_charge": 1.75, "centre's_neighbours": [{"atoms": "Si2–N5", "group": "NH(Si), which leaves", "length_ang": 1.688, "bond_order": 0.81, "charge": -1.21, "hydrogen_bonds_accepted": 0}, {"atoms": "Si2–O1", "group": "OH", "length_ang": 1.632, "bond_order": 0.75, "charge": -0.9, "hydrogen_bonds_accepted": 0, "angle_from_the_leaving_atom": 106}, {"atoms": "Si2–O3", "group": "OH", "length_ang": 1.631, "bond_order": 0.77, "charge": -0.9, "hydrogen_bonds_accepted": 0, "angle_from_the_leaving_atom": 108}, {"atoms": "Si2–Cl4", "group": "Cl", "length_ang": 2.092, "bond_order": 0.81, "charge": -0.4, "hydrogen_bonds_accepted": 0, "angle_from_the_leaving_atom": 114}], "highest_filled_eV": -10.104, "lowest_empty_eV": 0.615}, "etchant_with_its_waters": {"molecules": "Cl⁻ + HF + H₃O⁺ + 2 H₂O", "highest_filled_eV": -9.801, "imaginary_modes_counted_as_real_per_cm": ["38i"]}}, "mechanism": "associative: the centre takes a new group, and the bond breaks afterwards", "lowest_path_found": [{"point": "the reactants' complex", "molecules": "Si₂H₇NO₂Cl⁺ + HF + Cl⁻ + 3 H₂O", "free_energy_at_25_C_kJ_per_mol": {"ωB97M-V": 17.8, "PBE0-D3(BJ)": 13.4, "r²SCAN-D4": 16.9, "LC-ωPBE-D3(BJ)": 16.4, "ωB97M-V in C-PCM": 14.6}, "energy_without_thermal_terms_by_ωB97M-V_kJ_per_mol": -49.2, "centre": "Si2", "centre's_charge": 1.75, "centre's_neighbours": [{"atoms": "Si2–N5", "group": "NH₂(Si), which leaves", "length_ang": 1.818, "bond_order": 0.56, "charge": -0.98, "hydrogen_bonds_accepted": 0}, {"atoms": "Si2–O1", "group": "OH", "length_ang": 1.6, "bond_order": 0.84, "charge": -0.93, "hydrogen_bonds_accepted": 0, "angle_from_the_leaving_atom": 108}, {"atoms": "Si2–O3", "group": "OH", "length_ang": 1.604, "bond_order": 0.83, "charge": -0.92, "hydrogen_bonds_accepted": 0, "angle_from_the_leaving_atom": 108}, {"atoms": "Si2–Cl4", "group": "Cl", "length_ang": 2.048, "bond_order": 0.89, "charge": -0.33, "hydrogen_bonds_accepted": 0, "angle_from_the_leaving_atom": 106}]}, {"point": "saddle 1", "what": "Between the two ends of its descents, Si2–F7 forms.", "unstable_mode_per_cm": "195i", "that_mode_mostly_changes": ["Si2–F7"], "free_energy_at_25_C_kJ_per_mol": {"ωB97M-V": 39.6, "PBE0-D3(BJ)": 43.8, "r²SCAN-D4": 41.7, "LC-ωPBE-D3(BJ)": 43.7, "ωB97M-V in C-PCM": 39.7}, "energy_without_thermal_terms_by_ωB97M-V_kJ_per_mol": -36.1, "centre": "Si2", "centre's_charge": 1.75, "centre's_neighbours": [{"atoms": "Si2–N5", "group": "NH₂(Si), which leaves", "length_ang": 1.822, "bond_order": 0.57, "charge": -0.97, "hydrogen_bonds_accepted": 0}, {"atoms": "Si2–O1", "group": "OH", "length_ang": 1.624, "bond_order": 0.8, "charge": -0.89, "hydrogen_bonds_accepted": 0, "angle_from_the_leaving_atom": 114}, {"atoms": "Si2–O3", "group": "OH", "length_ang": 1.607, "bond_order": 0.83, "charge": -0.9, "hydrogen_bonds_accepted": 0, "angle_from_the_leaving_atom": 114}, {"atoms": "Si2–Cl4", "group": "Cl", "length_ang": 2.103, "bond_order": 0.78, "charge": -0.39, "hydrogen_bonds_accepted": 0, "angle_from_the_leaving_atom": 100}, {"atoms": "Si2–F7", "group": "F", "length_ang": 2.342, "bond_order": 0.16, "charge": -0.66, "hydrogen_bonds_accepted": 1, "angle_from_the_leaving_atom": 77}]}, {"point": "intermediate 1", "what": "an adduct", "molecules": "Si₂H₇NO₂ClF + Cl⁻ + H₃O⁺ + 2 H₂O", "free_energy_at_25_C_kJ_per_mol": {"ωB97M-V": -26.6, "PBE0-D3(BJ)": -20.9, "r²SCAN-D4": -24.7, "LC-ωPBE-D3(BJ)": -20.1, "ωB97M-V in C-PCM": -26.6}, "energy_without_thermal_terms_by_ωB97M-V_kJ_per_mol": -113.3, "centre": "Si2", "centre's_charge": 1.8, "centre's_neighbours": [{"atoms": "Si2–N5", "group": "NH₂(Si), which leaves", "length_ang": 1.923, "bond_order": 0.47, "charge": -0.94, "hydrogen_bonds_accepted": 0}, {"atoms": "Si2–O1", "group": "OH", "length_ang": 1.665, "bond_order": 0.7, "charge": -0.86, "hydrogen_bonds_accepted": 1, "angle_from_the_leaving_atom": 89}, {"atoms": "Si2–O3", "group": "OH", "length_ang": 1.654, "bond_order": 0.72, "charge": -0.87, "hydrogen_bonds_accepted": 1, "angle_from_the_leaving_atom": 88}, {"atoms": "Si2–Cl4", "group": "Cl", "length_ang": 2.269, "bond_order": 0.63, "charge": -0.52, "hydrogen_bonds_accepted": 0, "angle_from_the_leaving_atom": 178}, {"atoms": "Si2–F7", "group": "F", "length_ang": 1.625, "bond_order": 0.6, "charge": -0.59, "hydrogen_bonds_accepted": 0, "angle_from_the_leaving_atom": 89}]}, {"point": "saddle 2", "what": "Between the two ends of its descents, Si2–N5 breaks.", "unstable_mode_per_cm": "43i", "that_mode_mostly_changes": ["Si2–N5"], "free_energy_at_25_C_kJ_per_mol": {"ωB97M-V": -4.9, "PBE0-D3(BJ)": 3.7, "r²SCAN-D4": -2.4, "LC-ωPBE-D3(BJ)": 5.1, "ωB97M-V in C-PCM": -5.3}, "energy_without_thermal_terms_by_ωB97M-V_kJ_per_mol": -82.4, "centre": "Si2", "centre's_charge": 1.79, "centre's_neighbours": [{"atoms": "Si2–N5", "group": "NH₂(Si), which leaves", "length_ang": 2.569, "bond_order": 0.17, "charge": -1.0, "hydrogen_bonds_accepted": 0}, {"atoms": "Si2–O1", "group": "OH", "length_ang": 1.625, "bond_order": 0.77, "charge": -0.88, "hydrogen_bonds_accepted": 1, "angle_from_the_leaving_atom": 83}, {"atoms": "Si2–O3", "group": "OH", "length_ang": 1.638, "bond_order": 0.74, "charge": -0.87, "hydrogen_bonds_accepted": 1, "angle_from_the_leaving_atom": 81}, {"atoms": "Si2–Cl4", "group": "Cl", "length_ang": 2.071, "bond_order": 0.85, "charge": -0.35, "hydrogen_bonds_accepted": 0, "angle_from_the_leaving_atom": 83}, {"atoms": "Si2–F7", "group": "F", "length_ang": 1.629, "bond_order": 0.58, "charge": -0.6, "hydrogen_bonds_accepted": 0, "angle_from_the_leaving_atom": 178}]}, {"point": "the products' complex", "molecules": "SiH₂O₂ClF + SiH₆N⁺ + Cl⁻ + 3 H₂O", "free_energy_at_25_C_kJ_per_mol": {"ωB97M-V": -67.7, "PBE0-D3(BJ)": -65.2, "r²SCAN-D4": -66.0, "LC-ωPBE-D3(BJ)": -60.9, "ωB97M-V in C-PCM": -75.2}, "energy_without_thermal_terms_by_ωB97M-V_kJ_per_mol": -138.1, "centre": "Si2", "centre's_charge": 1.83, "centre's_neighbours": [{"atoms": "Si2–N5", "group": "NH₃(Si), which leaves", "length_ang": 3.898, "bond_order": 0, "charge": -0.79, "hydrogen_bonds_accepted": 0}, {"atoms": "Si2–O1", "group": "OH", "length_ang": 1.603, "bond_order": 0.83, "charge": -0.94, "hydrogen_bonds_accepted": 0}, {"atoms": "Si2–O3", "group": "OH", "length_ang": 1.613, "bond_order": 0.78, "charge": -0.92, "hydrogen_bonds_accepted": 1}, {"atoms": "Si2–Cl4", "group": "Cl", "length_ang": 2.057, "bond_order": 0.87, "charge": -0.36, "hydrogen_bonds_accepted": 0}, {"atoms": "Si2–F7", "group": "F", "length_ang": 1.608, "bond_order": 0.61, "charge": -0.58, "hydrogen_bonds_accepted": 0}]}], "barrier": {"at_25_C_kJ_per_mol": {"ωB97M-V": 39.6, "PBE0-D3(BJ)": 43.8, "r²SCAN-D4": 41.7, "LC-ωPBE-D3(BJ)": 43.7, "ωB97M-V in C-PCM": 39.7}, "range_over_the_methods_kJ_per_mol": 4.2, "that_range_as_percent_of_ωB97M-V's_barrier": 11, "by_ωB97M-V_it_runs": "from the separate reactants to saddle 1", "its_parts_by_ωB97M-V_kJ_per_mol": {"energy_in_a_vacuum": -61.8, "the_continuum": 25.7, "zero_point_energy": 18.7, "thermal_enthalpy": -1.3, "minus_T_times_entropy": 58.2}, "the_same_rise_by_the_structures'_B3LYP-D4_kJ_per_mol": 43.4}, "rates": [{"celsius": 25, "barrier_by_ωB97M-V_kJ_per_mol": 39.6, "log10_of_the_rate_per_second_with_1_mol_per_L_of_etchant_with_its_parts_together": {"ωB97M-V": 5.9, "PBE0-D3(BJ)": 5.1, "r²SCAN-D4": 5.5, "LC-ωPBE-D3(BJ)": 5.1, "ωB97M-V in C-PCM": 5.8}}, {"celsius": 80, "barrier_by_ωB97M-V_kJ_per_mol": 50.3, "log10_of_the_rate_per_second_with_1_mol_per_L_of_etchant_with_its_parts_together": {"ωB97M-V": 5.4, "PBE0-D3(BJ)": 4.8, "r²SCAN-D4": 5.1, "LC-ωPBE-D3(BJ)": 4.8, "ωB97M-V in C-PCM": 5.4}}], "net_reaction": {"about": "That bond's reaction with the neutral reagent, between separate molecules in the continuum with no explicit water, each at 1 mol/L but for water, which is pure. Against eight measured equilibria, ωB97M-V's net reactions are 28 kJ/mol (109%) too favourable for the four in which HF replaces a borate's OH, and 6 (47%) off on average for the rest. Against the NBS tables (Wagman et al., J. Phys. Chem. Ref. Data 11, Suppl. 2, 1982), ωB97M-V in SMD hydrates a lone HF 14 kJ/mol (43%) too weakly, and a water 4 kJ/mol (16%) too strongly, which by itself makes the side with HF too high.", "smiles": "F + O[Si](O)(Cl)N[SiH3] >> N[SiH3] + O[Si](O)(F)Cl", "free_energy_at_25_C_kJ_per_mol": {"ωB97M-V": -61.2, "PBE0-D3(BJ)": -57.0, "r²SCAN-D4": -66.9, "LC-ωPBE-D3(BJ)": -55.8, "CCSD(T)": -60.9, "ωB97M-V in C-PCM": -62.5}, "energy_without_thermal_terms_by_ωB97M-V_kJ_per_mol": -55.2}, "other_saddles_or_held_points": {"about": "These are the structures' own B3LYP-D4 energies, with no thermal terms, above the reactants' complex. None is on the paths above.", "list": [{"between": ["an adduct", "an adduct"], "is_a_saddle": true, "energy_kJ_per_mol": 0.0, "changing_bonds_ang": ["O–H 1.17", "O–H 1.26"]}, {"between": ["intermediate 1", "an adduct"], "is_a_saddle": true, "energy_kJ_per_mol": 10.4, "changing_bonds_ang": ["Si–O 2.54"]}, {"between": ["an adduct", "an adduct"], "is_a_saddle": true, "energy_kJ_per_mol": 12.6, "changing_bonds_ang": ["Si–O 2.73"]}, {"between": ["intermediate 1", "an adduct"], "is_a_saddle": true, "energy_kJ_per_mol": 12.9, "changing_bonds_ang": ["N–H 1.38", "O–H 1.16"]}, {"between": ["intermediate 1", "an adduct"], "is_a_saddle": true, "energy_kJ_per_mol": 15.2, "changing_bonds_ang": ["O–H 1.04", "Si–O 2.75", "O–H 1.48"]}, {"between": ["an adduct", "an adduct"], "is_a_saddle": true, "energy_kJ_per_mol": 21.0, "changing_bonds_ang": ["N–H 1.36", "O–H 1.17"]}, {"between": ["the reactants' complex", "an adduct"], "is_a_saddle": true, "energy_kJ_per_mol": 44.0, "changing_bonds_ang": ["Si–F 2.29", "F–H 1.19", "O–H 1.16"]}, {"between": ["the reactants' complex", "an adduct"], "is_a_saddle": true, "energy_kJ_per_mol": 52.4, "changing_bonds_ang": ["O–H 1.07", "Si–F 2.23", "F–H 1.24", "O–H 1.12", "O–H 1.40"]}]}, "starts_in_the_search": 9888, "series": ["Si(OH)₂R–NHSiH₃, in which what changes is the group R on the centre", "SiCl(OH)₂–NHSiH₃ with each etchant"], "structures_ang": {"the separate cluster": ["O 1.765 0.213 0.268", "Si 0.550 0.442 -0.798", "O 0.817 -0.125 -2.304", "Cl 0.283 2.509 -0.977", "N -0.790 -0.360 -0.156", "Si -1.158 -0.735 1.505", "H 2.536 0.800 0.277", "H 1.335 0.393 -2.939", "H -1.511 -0.622 -0.831", "H -2.620 -0.955 1.602", "H -0.752 0.394 2.377", "H -0.455 -1.956 1.975"], "the reactants' complex": ["O -1.335 2.244 0.337", "Si 0.195 1.788 0.220", "O 0.971 1.340 1.550", "Cl 1.258 3.318 -0.629", "N 0.272 0.413 -0.968", "Si 0.187 0.713 -2.778", "F 0.166 -0.660 2.974", "Cl -2.006 -1.756 -0.562", "O -3.143 0.580 1.175", "O 2.379 -1.325 -0.248", "O 0.381 -2.327 1.316", "H -2.052 1.626 0.703", "H 0.649 0.601 2.140", "H 1.129 -0.163 -0.764", "H -0.084 -0.606 -3.377", "H 1.499 1.254 -3.170", "H -0.914 1.672 -2.983", "H -2.882 -0.244 0.698", "H -0.520 -0.255 -0.754", "H 0.256 -1.451 2.224", "H -3.052 0.368 2.117", "H 3.134 -0.942 0.228", "H 2.766 -1.894 -0.933", "H -0.409 -2.238 0.720", "H 1.156 -2.052 0.761"], "saddle 1": ["O 0.388 3.278 -0.369", "Si 0.849 1.765 -0.736", "O 0.618 1.095 -2.179", "Cl 2.932 2.051 -0.740", "N 0.706 0.590 0.650", "Si 1.782 0.720 2.134", "F -1.468 1.553 -0.465", "Cl -0.888 -1.479 -2.995", "O -1.572 -1.983 1.216", "O -2.582 -0.550 -0.680", "O 0.701 -2.008 -0.333", "H -0.578 3.364 -0.277", "H -0.003 0.352 -2.386", "H -0.282 0.637 0.945", "H 1.917 2.153 2.442", "H 3.056 0.070 1.789", "H 1.046 -0.012 3.182", "H 0.799 -0.393 0.262", "H -2.147 -0.939 -1.497", "H -2.007 -2.838 1.358", "H -0.712 -2.189 0.780", "H -2.117 0.419 -0.567", "H -2.258 -1.130 0.099", "H 1.500 -2.554 -0.392", "H 0.318 -1.973 -1.241"], "intermediate 1": ["O 0.286 -1.663 -1.228", "Si -0.778 -1.711 0.052", "O -0.507 -0.946 1.493", "Cl 0.119 -3.650 0.817", "N -1.589 -0.090 -0.588", "Si -2.822 0.724 0.475", "F -2.191 -2.473 -0.201", "Cl 0.075 2.694 -1.215", "O 3.209 0.421 0.353", "O 1.892 0.380 -1.766", "O 1.060 1.454 1.582", "H 1.281 -0.408 -1.642", "H -0.119 -1.486 2.199", "H -0.878 0.637 -0.805", "H -3.680 1.529 -0.418", "H -3.600 -0.332 1.148", "H -2.090 1.572 1.429", "H -2.012 -0.296 -1.502", "H 0.862 -2.441 -1.312", "H 2.501 0.837 0.924", "H 3.955 1.043 0.350", "H 2.523 0.392 -0.910", "H 1.304 1.201 -1.677", "H 0.712 1.950 0.809", "H 0.486 0.662 1.631"], "saddle 2": ["O -0.283 0.621 -1.006", "Si -0.010 1.615 0.249", "O 0.827 1.101 1.561", "Cl -1.394 3.124 0.560", "N -1.830 0.177 1.354", "Si -3.428 0.217 0.613", "F 1.174 2.516 -0.414", "Cl -0.900 -2.347 -0.586", "O 1.867 -0.023 -2.651", "O 2.897 -0.748 1.128", "O 2.052 -1.931 -0.965", "H -0.611 -0.307 -0.869", "H 0.355 0.655 2.279", "H -1.416 -0.761 1.307", "H -4.161 1.365 1.195", "H -4.189 -1.030 0.877", "H -3.291 0.392 -0.849", "H -1.861 0.453 2.340", "H 2.253 -0.029 1.316", "H 1.057 0.362 -2.245", "H 2.414 -1.468 -0.110", "H 3.744 -0.302 0.966", "H 1.611 -0.292 -3.547", "H 2.044 -1.210 -1.704", "H 1.079 -2.151 -0.797"], "the products' complex": ["O -1.275 -2.112 1.625", "Si -0.690 -0.853 2.427", "O 0.643 -0.183 1.813", "Cl -0.422 -1.438 4.381", "N 0.379 1.134 -0.752", "Si 1.142 2.735 -1.158", "F -1.758 0.347 2.486", "Cl 1.452 -1.490 -2.185", "O -1.446 -1.921 -0.957", "O -2.422 0.700 -1.011", "O 2.456 -1.708 0.762", "H 0.769 0.338 -1.315", "H 1.386 -0.777 1.457", "H -0.655 1.111 -0.905", "H 0.505 3.729 -0.275", "H 2.583 2.578 -0.889", "H 0.853 2.972 -2.584", "H -0.550 -1.851 -1.360", "H 3.354 -1.347 0.819", "H -1.328 -2.070 0.610", "H -1.846 -1.030 -1.072", "H -2.924 0.921 -0.209", "H -2.950 1.048 -1.747", "H 2.225 -1.681 -0.200", "H 0.518 0.850 0.240"]}, "run_times": ["search by a learned potential (OrbMol-v2) plus a model of solvation (25 atoms): 521 s on 32 vCPUs (AMD EPYC).", "convergence of saddles, with the descents to their ends, by B3LYP-D4 in C-PCM water, in PySCF, 11 runs (25 atoms): 319 to 868 s each on 8 vCPUs (AMD EPYC, Intel Xeon).", "relaxation of the lowest candidates by B3LYP-D4 in C-PCM water, in PySCF, 3 runs (25 atoms): 327 to 450 s each on 8 vCPUs (AMD EPYC).", "vibrations by B3LYP-D4 in C-PCM water, in PySCF, 5 runs (25 atoms): 871 to 1,480 s each on 16 vCPUs (AMD EPYC, Intel Xeon).", "def2-TZVPD single points in PySCF, in four functionals in SMD water, and in ωB97M-V also in C-PCM and a vacuum, 14 runs (2 to 25 atoms): 11 to 1,171 s each on 4 vCPUs (AMD EPYC, Intel Xeon).", "search by a learned potential (OrbMol-v2) plus a model of solvation, 2 runs (12 to 13 atoms): 106 to 255 s each on 16 vCPUs (AMD EPYC, Intel Xeon).", "relaxation of the lowest candidates by B3LYP-D4 in C-PCM water, in PySCF, 5 runs (2 to 13 atoms): 12 to 258 s each on 4 vCPUs (AMD EPYC).", "vibrations by B3LYP-D4 in C-PCM water, in PySCF, 5 runs (2 to 13 atoms): 7 to 288 s each on 4 vCPUs (AMD EPYC, Intel Xeon).", "search by a learned potential (OrbMol-v2) plus a model of solvation, 3 runs (2 to 7 atoms): 11 to 127 s each on 4 vCPUs (AMD EPYC)."]}